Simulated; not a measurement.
{"formula": "HgSnCl2", "space_group": "R-3m", "property": "band gap", "method": {"name": "HSE06, without phonons or spin–orbit coupling, but for the values that name the coupling", "program": "dft", "known_error": "In our tests on 150 semiconductors to which it gave 1 to 4 eV, HSE06 missed the measured gap by 0.3 eV on average, and was up to about 1 eV too narrow in ionic ones."}, "notes": ["The change that spin–orbit coupling makes to the gap is from HSE06 made self-consistent with it.", "Coordinates of k are in the reciprocal axes of the conventional cell."], "values": {"band_gap_eV": 1.99, "gap_type": "indirect", "valence_top_at": "zone-boundary point k = (0, 0.5, 1)", "conduction_bottom_at": "Γ", "least_direct_gap_eV": 2.58, "least_direct_gap_at": "zone-boundary point k = (0, 0.5, 1)", "band_gap_with_spin_orbit_eV": 1.95, "least_direct_gap_with_spin_orbit_eV": 2.54}, "structure": {"cell": {"a": 4.148, "c": 26.133}, "sites": [["Hg", "3a", 0, 0, 0], ["Sn", "3b", 0, 0, 0.5], ["Cl", "6c", 0, 0, 0.2257]], "relaxed_in": "r²SCAN+rVV10", "starting_structure": "a calculated one from the Alexandria database"}, "ground_state": {"method": "r²SCAN+rVV10", "program": "dft", "energy_above_hull_meV_per_atom": 173, "band_gap_eV": 1.66, "band_gap_with_spin_orbit_eV": 1.62, "magnetic_order": "none"}, "run_times": {"this_property": ["HSE06 single point with band energies (4 atoms, 100 k-points, bands at 3 k-points): 27 s on 16 vCPUs (Intel Xeon).", "HSE06 single point (4 atoms, 32 k-points): 6 s on 16 vCPUs (Intel Xeon).", "HSE06+SOC single point (4 atoms, 32 k-points): 16 s on 16 vCPUs (Intel Xeon).", "Together these used 13 vCPU-minutes."]}}